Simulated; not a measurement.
{"formula": "CoC6O2N6H8", "space_group": "C2/m", "property": "refractive index and optical absorption", "method": {"name": "r²SCAN+rVV10 by independent particles, moved to HSE06's gap, without excitons, local fields, phonons or spin–orbit coupling", "program": "dft", "known_error": "We have no test on magnets, and in our tests on 54 other crystals with direct gaps over 1.2 eV, it missed the refractive index measured below the gap by 3% on average."}, "notes": ["The onsets share the error of HSE06's gap. In our tests on 44 magnetic insulators of 3d metals, HSE06 missed the measured gap, mostly an edge of absorption, by 0.7 eV on average, and was usually too wide.", "Coordinates of k are in the reciprocal axes of the conventional cell.", "The remaining notes are on the crystal's structure and ground state.", "Without a U, the gap in r²SCAN+rVV10 of a compound with moments on an open d shell can be several times too narrow.", "r²SCAN+rVV10 can choose the wrong magnetic order, or give one to a crystal that really has none."], "caution": "Some of these results are doubtful; see the notes after them.", "values": {"refractive_index_at_long_wavelengths": 1.63, "electronic_permittivity": 2.67, "refractive_index_at_589_nm": 1.65, "refractive_index_at_589_nm_by_polarisation": {"at 5° from a": 1.48, "nearly perpendicular to the ab plane": 1.58, "along b": 1.87}, "birefringence_at_long_wavelengths": 0.366, "birefringence_at_589_nm": 0.386, "abbe_number": 50, "onset_of_direct_absorption_at_1_per_μm_eV": 5.73, "onset_above_band_gap_eV": 1.56, "onset_of_direct_absorption_at_10_per_μm_eV": 5.77, "direct_absorption_at_589_nm_per_μm": 0, "efficiency_of_an_ideal_solar_cell_0.5_μm_thick_by_direct_absorption_percent": 0.0}, "structure": {"cell": {"a": 11.84, "b": 7.31, "c": 6.358, "beta": 120}, "sites": [["Co", "2a", 0, 0, 0], ["C", "4i", 0.23, 0, 0.8824], ["C", "8j", 0.0838, 0.3456, 0.3516], ["O", "4i", 0.1853, 0, 0.0535], ["N", "4i", 0.3763, 0, 0.5326], ["N", "8j", 0.0533, 0.2012, 0.2634], ["H", "4i", 0.1444, 0, 0.7016], ["H", "4i", 0.2581, 0, 0.222], ["H", "8j", 0.2119, 0.3774, 0.0946]], "relaxed_in": "r²SCAN+rVV10", "starting_structure": "a measured one from the Crystallography Open Database"}, "ground_state": {"method": "r²SCAN+rVV10", "program": "dft", "energy_above_hull_meV_per_atom": 290, "magnetic_order": "ferromagnetic", "kind_of_order_is_decided_in_this_method": false}, "notes_on_the_results": {"notes": ["Every transition is moved up by 2.65 eV, which makes the least direct gap 4.20 eV, as in HSE06. The band gap in HSE06 is 4.18 eV, and without phonons nothing is absorbed between the two.", "The transition across r²SCAN+rVV10's least direct gap, at the zone-boundary point k = (0, 0, 0.5), is forbidden or nearly so: its Kane energy 2|p|²/m is under 0.01 eV. No transition at that point up to 3.0 eV higher has a mean Kane energy of 1 eV.", "Direct absorption that is under 1 per μm, but can still matter in a thick piece, begins at the least direct gap of 4.20 eV.", "Some polarisation reaches 1 per μm at 5.72 eV, and at 6.00 eV all of them do, a spread of 0.28 eV. The first polarisation lies along b and the last at 8° from a, 90° apart.", "Up to 11 eV, the mean ε₂, smoothed, has peaks of 0.73 at 5.9 eV, 3.1 at 8.6 eV, 3.8 at 9.1 eV and 3.6 at 9.9 eV.", "The shift exceeds the gap that it corrects, so the strength of the absorption near the edge is uncertain. Where that absorption is strong, the index is uncertain too, even at long wavelengths. In a magnet one shift for all transitions is crude, and those within an ion's own shell, which colour many such crystals, are missing. Local fields would lower the index and the absorption most for light polarised perpendicular to its chains.", "The remaining notes are on the crystal's structure and ground state.", "Its volume ends 6% smaller than in the measured structure from which it began. The calculation leaves out thermal and zero-point expansion.", "The magnetic order is undecided, since the lowest states are too close to rank with confidence.", "The gap depends on the order: in r²SCAN+rVV10 and on the same k-points, another state, with opposed spins and no net moment, has a gap that is 0.27 eV wider."]}, "run_times": {"this_property": ["HSE06 single point with band energies (23 atoms, 30 k-points, bands at 5 k-points, spin-polarised): 33 s on 16 vCPUs (AMD EPYC).", "r²SCAN+rVV10 single point with independent-particle optics, 2 runs (23 atoms, 180 k-points, spin-polarised): 47 s (1 k-point for the optics, 36 empty bands) and 4.8 min (63 empty bands) on 16 vCPUs (AMD EPYC).", "Together these used 98 vCPU-minutes."]}}